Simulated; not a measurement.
{"formula": "BiAlOsO6", "space_group": "P312", "property": "electric field gradients and quadrupole couplings", "method": {"name": "r²SCAN", "program": "dft", "known_error": "These runs use the DFT code's usual PAW data, as the ground state did."}, "notes": ["Spin–orbit coupling is left out, which can move the gradients at and beside Bi and Os. In our tests it moved some heavy elements' by next to nothing, and Bi's in Bi₂Se₃ by over half.", "We haven't compared a gradient at Os with measurement, so the known error doesn't cover it.", "The gradient at Os depends on how its open d shell is filled, which spin–orbit coupling, left out here, can change. In our tests on four salts of Fe with nearly degenerate d orbitals, the splittings were mostly 1.6 to 3 times too large.", "The remaining notes are on the crystal's structure and ground state.", "Without a U, r²SCAN can turn an insulating oxide or halide with moments into a metal.", "The magnetic orders were compared without spin–orbit coupling, which is strong on Os, and can change which is lowest.", "r²SCAN can give a metal moments that are too large, or that the real one lacks, and can choose the wrong order."], "caution": "Some of these results are doubtful; see the notes after them.", "values": {"sites": {"Bi": {"Vzz_1e21_V_per_m2": -13.8, "asymmetry": 0.56, "Vzz_axis": "at 50° to its shortest bond (to O)", "isotope": "209Bi", "quadrupole_coupling_size_MHz": 141, "highest_NQR_line_MHz": 22.9}, "Al": {"Vzz_1e21_V_per_m2": 0.21, "asymmetry": 0.73, "isotope": "27Al", "quadrupole_coupling_size_MHz": 0.742, "highest_NQR_line_MHz": 0.205}, "Os": {"Vzz_1e21_V_per_m2": -9.18, "asymmetry": 0.72, "isotope": "189Os", "quadrupole_coupling_size_MHz": 191, "highest_NQR_line_MHz": 103}, "O": {"Vzz_1e21_V_per_m2": 6.21, "asymmetry": 0.74, "isotope": "17O", "quadrupole_coupling_size_MHz": 3.84, "highest_NQR_line_MHz": 1.06}}}, "structure": {"cell": {"a": 5.059, "c": 4.92}, "sites": [["Bi", "1a", 0, 0, 0], ["Al", "1d", "1/3", "2/3", 0.5], ["Os", "1f", "2/3", "1/3", 0.5], ["O", "6l", 0.0031, 0.3753, 0.2872]], "relaxed_in": "r²SCAN", "starting_structure": "a calculated one from the Alexandria database"}, "ground_state": {"method": "r²SCAN", "program": "dft", "energy_above_hull_meV_per_atom": 32, "magnetic_order": "antiferromagnetic", "kind_of_order_is_decided_in_this_method": false}, "notes_on_the_results": {"notes": ["The gradients are for atoms at rest. Vzz is the tensor's principal value of largest size. A coupling is the size of eQVzz/h, for the isotope's tabulated quadrupole moment Q (Stone, IAEA, INDC(NDS)-0833, 2021, and for Bi arXiv:2503.19488).", "By Löwdin's projections in the DFT code, Bi's p orbital along the axis of Vzz holds 0.52 electrons, and the two across it 0.47 each on average. These counts move charge from anions to cations, so they compare only between sites with like neighbours, and to about 0.03 electron. In our tests an imbalance of under 0.2 electron followed the gradient poorly.", "At Al, Os and O, a coarser mesh of k-points may change the gradient by up to a quarter, or by 0.04 × 10²¹ V/m² where it is small.", "The gradients are those of the magnetic state, whose order, uneven filling of the orbitals or slight distortion can give a site a gradient or an asymmetry that the structure's symmetry forbids. Where it makes a site's atoms differ, the largest is given. Vzz runs from +5.35 to +6.21 at O. An NQR line leaves out the hyperfine field of that order, which would split it.", "The remaining notes are on the crystal's structure and ground state.", "The magnetic order is undecided, since the states that were compared may fill their orbitals differently.", "In its magnetic order, a distortion strains the crystal by up to 0.8% and shifts atoms by up to 0.06 Å, which is averaged out in the structure that is given."]}, "run_times": {"this_property": ["r²SCAN single point with electric field gradients (18 atoms, 936 k-points, spin-polarised): 2.6 min on 16 vCPUs (Intel Xeon).", "r²SCAN single point with electric field gradients on a coarser k-mesh as a check (18 atoms, 500 k-points, spin-polarised): 60 s on 16 vCPUs (Intel Xeon).", "r²SCAN single point (18 atoms, 500 k-points, spin-polarised): 59 s on 16 vCPUs (Intel Xeon).", "Together these used 74 vCPU-minutes."]}}